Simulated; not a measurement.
{"formula": "LaTiSbO6", "space_group": "P312", "property": "orbital make-up of the electronic states", "method": {"name": "r²SCAN, with Löwdin's projections of the states", "program": "our DFT code", "known_error": "In our tests on 61 crystals, our DFT code and VASP agreed within 0.05 eV on a centre and 1 point on a share nine times in ten, but another choice of orbitals often changes a share by 10 to 60% of itself, and typically moves a centre by 0.1 eV, or by 0.3 for an early metal's d and 0.7 for a metal's p."}, "notes": ["Our DFT code projects the states on free atoms' orbitals, made orthogonal by Löwdin's method, and our own script averages over energy, so counts and shares are approximate.", "A shell's centre is the mean energy of the middle 80% of its filled states, over all its element's atoms, and its marks are the means around their 10% and 90% points. Its count includes its share of the bonds, so a formally empty shell has one too.", "What a shell has below the lowest energy that is counted, as in the 2s bands of N, O and F, is left out, so its count can be short.", "Energies are from the valence-band top, and states are counted down to −12 eV, or −17 for Sb 5s. A shell may have gaps between its marks, so its centre is a mean and needn't be a level. Weight in a distant band can pull a mark far out, and the centre too.", "The shares of the highest filled and the lowest empty state are means over any states that are degenerate with them. Those within 0.3 eV can differ, since a flatter band nearby can outweigh that state.", "The rest of the states lies in shells that aren't named, such as most elements' outer s, or in no orbital, as between the atoms. Most metals' empty p shells aren't projected on, so their neighbours' counts and shares take in part of that weight.", "The d shell of La is wide enough to take in part of the neighbours' states, so its weight in the filled states can be too high.", "The f shell of La is empty in the free atom, so its count is mixed in from other states, and its weight in the filled states depends much on the projection.", "These states are calculated without spin–orbit coupling, which would split Sb 5p.", "The remaining notes are on the crystal's structure and ground state.", "In a wide-gap oxide of Ti, V, Nb, Ta, Mo or W, the gap in r²SCAN is typically 0 to 15% below the measured edge of absorption, by our tests."], "caution": "The crystal's structure or ground state is in some doubt; see the notes after the results.", "values": {"filled_shells": {"La 5d": {"electrons_per_atom": 1.0, "centre_eV": -2.28, "lower_mark_eV": -4.3, "upper_mark_eV": -0.7}, "La 4f": {"electrons_per_atom": 0.2, "centre_eV": -1.2, "lower_mark_eV": -3.4, "upper_mark_eV": -0.3}, "Ti 3d": {"electrons_per_atom": 1.9, "centre_eV": -2.56, "lower_mark_eV": -4.2, "upper_mark_eV": -1.0}, "Sb 5s": {"electrons_per_atom": 0.7, "centre_eV": -6.98, "lower_mark_eV": -7.6, "upper_mark_eV": -6.2}, "Sb 5p": {"electrons_per_atom": 1.0, "centre_eV": -4.01, "lower_mark_eV": -4.3, "upper_mark_eV": -2.5}, "O 2p": {"electrons_per_atom": 4.9, "centre_eV": -1.7, "lower_mark_eV": -4.2, "upper_mark_eV": -0.3}}, "shares_within_0.3_eV_of_the_valence_band_top_percent": {"O 2p": 95, "La 5d": 1, "Ti 3d": 1, "La 4f": 1, "the rest": 2}, "shares_within_0.3_eV_of_the_conduction_band_bottom_percent": {"Ti 3d": 71, "Sb 5s": 11, "O 2p": 10, "La 5d": 2, "La 4f": 1, "the rest": 5}, "shares_of_the_highest_filled_state_percent": {"O 2p": 97, "the rest": 2}, "shares_of_the_lowest_empty_state_percent": {"Ti 3d": 68, "Sb 5s": 13, "O 2p": 7, "La 5d": 3, "La 4f": 1, "the rest": 8}}, "structure": {"cell": {"a": 5.225, "c": 5.187}, "sites": [["La", "1a", 0, 0, 0], ["Ti", "1d", "1/3", "2/3", 0.5], ["Sb", "1f", "2/3", "1/3", 0.5], ["O", "6l", 0.0019, 0.3754, 0.289]], "relaxed_in": "r²SCAN", "starting_structure": "a calculated one from the Materials Project"}, "ground_state": {"method": "r²SCAN", "program": "our DFT code", "energy_above_hull_meV_per_atom": 8, "magnetic_order": "none"}, "notes_on_the_results": {"notes": ["The remaining notes are on the crystal's structure and ground state.", "The crystal lies 8 meV per atom above another structure of this formula, one built by analogy with a form of LaTiTaO₆, in space group Pna2_1."]}, "run_times": {"this_property": ["Our DFT code, r²SCAN single point with density of states (9 atoms, 180 k-points, 1,584-point k-mesh for the density of states): 13 s on 16 vCPUs (AMD EPYC)."]}}